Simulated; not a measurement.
{"formula": "LuYCr2O8", "space_group": "F222", "property": "band gap", "method": {"name": "HSE06, without phonons or spin–orbit coupling", "program": "dft", "known_error": "In our tests on 44 magnetic insulators of 3d metals, HSE06 missed the measured gap, mostly an edge of absorption, by 0.7 eV on average, and was usually too wide."}, "notes": ["The least direct gap is taken within one spin.", "HSE06's band edges were sought on its k-mesh, at points where the ground state's bands lie at or near their edges, and where its own levels pointed to a narrower gap. So a place that symmetry doesn't fix is usually taken from those bands, and is only rough.", "HSE06 can hold up moments and open a false gap in a compound that is really a metal, as many with one d electron or a mixed valence are.", "Coordinates of k are in the reciprocal axes of the conventional cell.", "The remaining notes are on the crystal's structure and ground state.", "r²SCAN+U can choose the wrong magnetic order, or give one to a crystal that really has none.", "With a U, an order of the d orbitals can distort a crystal far more than it really does."], "values": {"band_gap_eV": 1.91, "gap_type": "indirect", "valence_top_at": "near k = (0.43, 1, 0)", "conduction_bottom_at": "Γ", "least_direct_gap_eV": 2.31, "least_direct_gap_at": "near k = (0, 0.44, 0)", "sizes_of_the_largest_moments_within_atomic_spheres_μB": {"Cr": 0.79}}, "structure": {"cell": {"a": 6.208, "b": 9.961, "c": 10.003}, "sites": [["Lu", "4a", 0, 0, 0], ["Y", "4d", 0.25, 0.25, 0.75], ["Cr", "4b", 0, 0, 0.5], ["Cr", "4c", 0.25, 0.25, 0.25], ["O", "16k", 0.077, 0.1592, 0.155], ["O", "16k", 0.1765, 0.0939, 0.5887]], "relaxed_in": "r²SCAN+U (U = 1 eV on Cr)", "starting_structure": "a calculated one from the Materials Project"}, "ground_state": {"method": "r²SCAN+U", "program": "dft", "energy_above_hull_meV_per_atom": 6, "band_gap_eV": 0.36, "magnetic_order": "ferromagnetic", "kind_of_order_is_decided_in_this_method": false}, "notes_on_the_results": {"notes": ["Both edges belong to the majority spin.", "The remaining notes are on the crystal's structure and ground state.", "The crystal's structure is within 0.1 Å of space group I-4m2.", "The crystal's relaxation began in space group I-4m2 with 12 atoms in the primitive cell, and didn't keep that symmetry."]}, "run_times": {"this_property": ["HSE06 single point with band energies (12 atoms, 45 k-points, bands at 12 k-points, spin-polarised): 36 s on 16 vCPUs (AMD EPYC)."]}}